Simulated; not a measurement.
{"formula": "KTb(SeO4)2", "space_group": "P-3", "property": "relaxed structure and formation energy", "method": {"name": "r²SCAN", "program": "our DFT code", "known_error": "On compounds of trivalent lanthanides with 4f in the core in our tests, it missed measured volumes by 1.5% and five formation enthalpies by 0.1 eV per atom on average. Its competing phases and elements may have used any of our builds. Put on one zero, their energies agreed within 0.13 meV per atom in nine of ten, but about one magnetic run in fifty ended in another state."}, "notes": ["A learned potential took the relaxation's first steps, and DFT finished it. No distortion of lower symmetry was looked for, except any that an order of spins or orbitals brings, so the crystal may be unstable against one.", "The hull is built from a list of measured and predicted phases of these elements, in the same method. Most of those were relaxed by a learned potential and then loosely by DFT, which in a few left the potential's cell as it was.", "A label such as O1 counts that element's sites, in the structure's order.", "Our list of phases has no other structure of this formula, so none was compared.", "Tb is calculated as trivalent, with its 4f electrons held in the core, so their moment and levels are left out. Its PAW file is pslibrary's, regenerated with an added f projector that was set by agreement with VASP.", "Holding 4f in the core leaves false steps in formation energy from one lanthanide to the next. In our tests against measurement, and relative to La₂O₃, the sesquioxides in plain r²SCAN are bound too weakly by 0.4 eV for each Pr, 0.25 for Nd and 0.1 for Sm, and too strongly by up to 0.1 for Tb to Er and 0.2 for Tm. Gd's and Lu's, with 4f in the valence, are 0.15 and 0.2 too weak on that scale. The steps are smaller in alloys. The energy above the hull mostly cancels these steps. A frozen 4f shell overstates the lanthanides' contraction. In our r²SCAN tests against measured cells, insulators' volumes were typically 2% too large with Pr or Nd and 1 to 2% too small with Dy to Tm, against 0.5% too large with Y, La or Lu. Tb's filled 4f level can really lie above the anions' bands, and narrow the gap greatly. Tb₂O₃'s measured optical gap is 3.8 eV (quoted by Gillen et al., arXiv:1208.0503), while in our test HSE06 gave 5.1 with Tb's 4f shell frozen.", "The gap in r²SCAN is usually too narrow, unless a real 4f level lies inside it."], "structure": {"cell": {"a": 5.484, "c": 7.834}, "sites": [["K", "1a", 0, 0, 0], ["Tb", "1b", 0, 0, 0.5], ["Se", "2d", "1/3", "2/3", 0.2434], ["O", "2d", "1/3", "2/3", 0.0378], ["O", "6g", 0.0973, 0.3555, 0.3189]], "relaxed_in": "r²SCAN", "before_relaxation": {"source": "a calculated one from the Alexandria database", "space_group": "P-3", "cell": {"a": 5.552, "c": 8.276}, "sites": [["K", "1a", 0, 0, 0], ["Tb", "1b", 0, 0, 0.5], ["Se", "2d", "1/3", "2/3", 0.2569], ["O", "2d", "1/3", "2/3", 0.0587], ["O", "6g", 0.0946, 0.3537, 0.3281]]}}, "values": {"formation_energy_eV_per_atom": -1.679, "energy_above_hull_meV_per_atom": 0, "band_gap_eV": 4.78, "gap_is_direct": false, "least_direct_gap_eV": 4.8, "density_g_per_cm3": 3.94, "volume_Å3_per_atom": 17.0, "magnetic_order_without_4f_moments": "none", "dimensions_of_bonding": 3, "is_polar": false, "nearest_neighbours_Å": {"Se–O": 1.61, "Tb–O": 2.25, "K–O": 3.05}, "neighbours": {"K": "12 O (6 at 3.05 and 6 at 3.18 Å) [distorted KO₁₂ cuboctahedron]", "Tb": "6 O at 2.25 Å [TbO₆ octahedron, angles 84 to 96°]", "Se": "4 O (1 at 1.61 and 3 at 1.65 Å) [SeO₄ tetrahedron]", "O1": "1 Se at 1.61 Å and 3 K at 3.18 Å", "O2": "1 Se at 1.65 Å, 1 Tb at 2.25 Å and 1 K at 3.05 Å"}, "shortest_distances_of_other_pairs_Å": {"K–Tb": 3.92}, "lowest_mixture_of_other_formulas": [{"formula": "Tb2(SeO4)3", "space_group": "R-3c", "share_of_atoms": 0.708, "formation_energy_eV_per_atom": -1.725, "structure_is_by_analogy": true}, {"formula": "K2SeO4", "space_group": "Pnma", "share_of_atoms": 0.292, "formation_energy_eV_per_atom": -1.55, "structure_is_from": "the Materials Project"}], "energy_above_that_mixture_meV_per_atom": -5}, "notes_on_the_results": {"notes": ["Through its 6 O, Tb shares corners with 6 Se. Through its 4 O, Se shares corners with 3 Tb. That count leaves out K.", "The formation energy is relative to bcc K, hcp Tb (taken without spin, though weak 5d moments would lower that metal by about 20 meV per atom in r²SCAN with 4f frozen), trigonal Se and O₂ molecules.", "No moments survive from a start with parallel spins.", "The band gap is indirect, from a point near k = (0.33, 0.33, 0.11) to Γ. The least direct gap lies at Γ. Here k is in the reciprocal axes of the conventional cell."]}, "run_times": {"relaxation_and_ground_state": ["The learned potential PET-OMat, first guess at the structure, which DFT may not use (12 atoms): 9 s on 4 vCPUs (AMD EPYC).", "Our DFT code, r²SCAN single point, 2 runs (12 atoms): 9 s (48 k-points, spin-polarised) and 32 s (192 k-points) on 4 vCPUs (Intel Xeon).", "Our DFT code, r²SCAN relaxation (12 atoms, 48 k-points, 9 steps): 18 s on 4 vCPUs (Intel Xeon).", "Our DFT code, r²SCAN single point with band energies, 3 runs (12 atoms, 48 k-points): from 12 s (bands at 53 k-points) to 15 s (bands at 7 k-points) on 4 vCPUs (Intel Xeon), summing to 39 s.", "Together these used 7.1 vCPU-minutes."]}}